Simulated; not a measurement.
{"formula": "Hf3O3N2", "space_group": "Cm", "property": "point defect", "of": {"defect": "Cl on O's site", "site": ["O", "2a", 0.8147, 0, 0.3211]}, "method": {"name": "r²SCAN supercell at one k-point, searched from several starting structures in PBEsol, relaxed in VASP, given its energies by single points in our DFT code, corrected for its size, and set against HSE06's band edges", "program": "VASP 6.6.1 for the supercells' structures, with our DFT code for their energies, our DFT code for the band edges and the permittivity, and pydefect 0.10.1 for the correction", "known_error": "Twenty donors' levels were 0.15 eV from measured ones on average, but the seven deeper than 0.1 eV were 0.4 off and the worst 1.4; formation energies were 0.5 eV off for Schottky and Frenkel pairs, nearly all in halides, and a like calculation of neutral oxygen vacancies was 0.8 eV off. All those tests but the oxygen vacancies' had VASP's energies for the supercells, and not our DFT code's. The cells weren't relaxed again in our DFT code, which would usually change the energies only slightly. A capture's relaxation and emission peak are more sensitive to that."}, "notes": ["The remaining notes are on the crystal's structure and ground state.", "The gap in r²SCAN is typically 20 to 30% too narrow, by our tests."], "caution": "Some of these results are doubtful; see the notes after them.", "values": {"host_band_gap_eV": 4.43, "stable_charges": [1, 0, -1], "transition_levels": [{"charges": "+1/0", "above_valence_band_eV": 3.47, "below_conduction_band_eV": 0.96}, {"charges": "0/-1", "above_valence_band_eV": 3.67, "below_conduction_band_eV": 0.76}], "formation_energy_with_fermi_level_at_valence_band_top_eV": {"+1": -0.99, "0": 2.48, "-1": 6.16}, "formation_energy_with_fermi_level_in_mid_gap_eV": 1.23, "growth_for_these_energies": {"favours_the_defect": "most", "chemical_potentials_from_elements_at_0_K_eV": {"Cl": -2.56, "O": -4.68}, "in_equilibrium_with": ["solid HfO₂ from the Materials Project", "solid HfN from OQMD", "solid HfNCl from the Materials Project"]}, "unpaired_electrons": {"+1": 0, "0": 1, "-1": 0}, "capture_of_a_carrier": {"charge_before": 0, "captures": "hole", "zero_phonon_line_eV": 3.47, "relaxation_energy_eV": 0.97, "mean_phonon_energy_meV": 44, "huang_rhys_factor": null, "classical_barrier_to_nonradiative_capture_eV": null, "emission_peak_if_radiative_eV": 2.5, "emission_width_at_300_K_eV": 0.59}}, "structure": {"cell": {"a": 10.465, "b": 4.037, "c": 10.541, "beta": 90.37}, "sites": [["Hf", "2a", 0, 0, 0], ["Hf", "2a", 0.0023, 0, 0.378], ["Hf", "2a", 0.0527, 0, 0.6809], ["Hf", "2a", 0.6686, 0, 0.1891], ["Hf", "2a", 0.7135, 0, 0.5004], ["Hf", "2a", 0.7164, 0, 0.8716], ["O", "2a", 0.1076, 0, 0.1846], ["O", "2a", 0.1689, 0, 0.866], ["O", "2a", 0.8147, 0, 0.3211], ["O", "2a", 0.8191, 0, 0.0563], ["O", "2a", 0.9043, 0, 0.5531], ["O", "2a", 0.9083, 0, 0.8248], ["N", "2a", 0.1591, 0, 0.5114], ["N", "2a", 0.5565, 0, 0.3553], ["N", "2a", 0.5621, 0, 0.0102], ["N", "2a", 0.6225, 0, 0.6931]], "relaxed_in": "r²SCAN", "starting_structure": "a calculated one from the Alexandria database"}, "ground_state": {"method": "r²SCAN", "program": "our DFT code", "energy_above_hull_meV_per_atom": 20, "magnetic_order": "none"}, "notes_on_the_results": {"notes": ["Charges from +1 to −1 were calculated, in a supercell of 80 atoms whose images lie 10.5 Å apart. There, at one mean-value k-point, away from Γ, VASP relaxed 14 defect structures with PBEsol, and then, with r²SCAN, the best at each charge that the defect held. A relaxation stops, often at its first step in the second functional, once it is predicted to gain under 4 meV more in the first or 8 meV in the second, and that gain is counted. One that runs out of steps may have up to 50 meV left. The size correction (after Kumagai and Oba) uses a static permittivity of 12 to 22 by axis. Of three sites it is on the one that is lowest at a charge of +1, by 0.26 and 1.42 eV in PBEsol. Its other charges were started only there, and on another site its levels may differ. Of the six sites that O has, only three were calculated.", "Aligned by the mean electrostatic potential, HSE06's valence-band top lies 0.47 eV below r²SCAN's, and its conduction-band bottom 0.34 eV above r²SCAN's, whose gap is 3.62 eV with the supercell's settings. These values leave out spin–orbit coupling, which narrows the ground state's gap by 0.03 eV. Unless it is said below, a deep level stays put while those edges move, so its depth changes by that edge's shift.", "The formation energies and levels are from single points in our DFT code with r²SCAN, at the same k-point, on the structures that VASP relaxed: the perfect cell's and the defect's at charges of +1, 0 and −1. The elements' energies are our DFT code's too, as the chemical potentials are. The structures, the spins, the orbitals that decide which states count and the relaxation that follows a capture are VASP's. So are r²SCAN's own gap and band edges above, and the energy by which the perfect crystal traps a carrier, which therefore compares only roughly with the energies here.", "At a charge of +1, it has 3 Hf at 2.47 to 2.79 Å, 2 N at 2.80 to 2.98 Å and 3 O at 2.84 to 2.95 Å, where O had 3 Hf at 2.05 to 2.17 Å, 2 O at 2.61 to 2.79 Å and 1 N at 2.73 Å, and lies 1.1 Å off the site. At a charge of 0, with one unpaired electron and 68% of the atoms' spin on three Hf, it has 2 Hf at 2.48 to 2.54 Å, 1 N at 2.71 Å and 3 O at 2.79 to 2.91 Å, where O had 3 Hf at 2.05 to 2.17 Å and 1 O at 2.79 Å (of which 1 Hf is now 3.05 Å away), and lies 1.5 Å off the site. At a charge of −1, it has 2 Hf at 2.47 to 2.62 Å, 1 N at 2.69 Å and 3 O at 2.77 to 2.89 Å, where O had 3 Hf at 2.05 to 2.17 Å and 1 O at 2.79 Å (of which 1 Hf is now 3.45 Å away), and lies 1.8 Å off the site.", "These energies put the crystal 1 meV per atom above its competing phases of other formulas, which is within the functional's error, so it is taken as level with them, which narrows the chemical potentials' range or fixes them.", "At a charge of 0 the defect can capture a hole from the valence-band top, which frees 3.47 eV. The atoms then move, by 4.0 amu^½ Å in mass-weighted distance, and give 0.97 eV to phonons, so the emission peaks at 2.50 eV. Of that relaxation, 0.27 eV is the correction for the cell's size, mostly for the ions' polarisation beyond it. The motion and its forces are only those within the cell. By the forces that set off that motion, the phonons' mean energy is 44 meV. That makes the band 0.49 eV wide at half its height in the cold, and 0.59 eV at 300 K. The classical barrier to capture and the Huang–Rhys factor are too sensitive to the small forces that were left on the initial structure to be given. Any error in HSE06's gap passes into these energies. Stiff modes rule the phonons' mean energy, so a Huang–Rhys factor made from it would be a lower bound. The hole is taken from its band's edge, though by this method it first traps itself in this crystal, by perhaps 0.27 eV, which would lower the zero-phonon line by as much. In our tests in GaN, this method's emission peaks were 0.15 to 0.9 eV too low.", "Cl₂, N₂ and O₂ are taken as no richer than at 1000 K and 1 bar, and all else is at 0 K. With the Fermi level less than 0.99 eV above the valence-band top its energy is below zero, so it would form until it had pushed the Fermi level back.", "The charge 0 is stable by only 0.10 eV, which is within this method's error, so it may not be stable at all. Only the nearest neighbours are listed, so longer bonds may be left out. HSE06 often makes so wide a gap too narrow, by a few tenths of an eV or, in the widest, by over 2 eV, so levels may lie further from one edge or both than is given, and one just inside the true gap may be missed. The edges' error also passes into the formation energies of charged states, and of those with a shallow or localised carrier.", "The remaining notes are on the crystal's structure and ground state.", "The crystal lies 20 meV per atom above another structure of this formula, one from our own calculations in space group Cmc2_1."]}, "run_times": {"this_property": ["Our DFT code, r²SCAN single point, 5 runs: from 20 s (16 atoms, 48 k-points) to 3.0 min (80 atoms, 1 k-point) on 4 vCPUs, summing to 7.4 min.", "Our DFT code, HSE06 single point with band energies (16 atoms, 24 k-points, bands at 3 k-points): 87 s on 16 vCPUs (AMD EPYC).", "Our DFT code, r²SCAN single point with band energies (16 atoms, 98 k-points, bands at 4 k-points): 25 s on 4 vCPUs (AMD EPYC).", "Our DFT code, r²SCAN DFPT Γ-point phonons, permittivity and Born charges with their ground state (16 atoms, 48 k-points, further k-points of its own for the field's response): 89 s on 16 vCPUs (AMD EPYC).", "pydefect, finite-size charge corrections, 15 runs: 2 to 3 s each on 4 vCPUs, summing to 31 s.", "Its runs, timed or not, include those on the perfect crystal, and any on an element, but not those behind its hull of competing phases."]}}